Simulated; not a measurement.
{"formula": "Au5Sn", "space_group": "P-1", "property": "optical response and colour of a metal", "method": {"name": "r²SCAN", "program": "dft", "known_error": "In our tests on 21 metals, its reflectance near 633 nm missed the measured one by 4 percentage points in the median, but by 19 to 28 in copper, TiN and AuAl₂, and in an earlier test by 38 in VN."}, "notes": ["The spectrum is that of independent particles, without local fields or spin–orbit coupling. The free electrons' damping isn't calculated, but taken as 0.1 eV. The transitions between bands are smeared by 0.1 eV, and their lifetimes, which would smooth peaks and dips, are left out.", "A reflectance is a flat surface's at normal incidence, and the colour is that of its mirror reflection in daylight. They and ε are means over polarisations. The film is free-standing and has that mean ε, and the sunlight is AM1.5G. The sphere is far smaller than the wavelength, and a value for a range is a mean over photon energy.", "r²SCAN puts the filled d bands of Au too high, so any transitions from them begin too low, in a true metal by some tenths of an eV.", "The lowest plasmon is taken as the first energy at which ε₁ rises through zero with an ε₂ under 2, or under 5 if that zero is sharp.", "The remaining notes are on the crystal's structure and ground state.", "The crystal's structure is within 0.1 Å of space group C2/m."], "structure": {"cell": {"a": 4.207, "b": 5.157, "c": 5.893, "alpha": 72.66, "beta": 90.22, "gamma": 66.34}, "sites": [["Au", "1a", 0, 0, 0], ["Au", "2i", 0.3327, 0.3331, 0.1642], ["Au", "2i", 0.3325, 0.3364, 0.6711], ["Sn", "1b", 0, 0, 0.5]], "relaxed_in": "r²SCAN", "starting_structure": "a calculated one from the Alexandria database"}, "values": {"unscreened_plasma_energy_of_free_electrons_eV": 7.18, "least_unscreened_plasma_energy_over_polarisations_eV": 6.45, "polarisation_of_plasmon_and_onset": "in the direction in which the crystal conducts best", "lowest_plasmon_eV": null, "interband_onset_eV": null, "reflectance_percent": {"450 nm": 58, "550 nm": 74, "633 nm": 78, "650 nm": 79}, "permittivity_at_633_nm": {"ε1": -18, "ε2": 13}, "interband_ε2": {"0.5 eV": 70, "0.75 eV": 58, "1 eV": 46, "1.25 eV": 30, "1.5 eV": 22, "2 eV": 12, "3 eV": 7.8, "5 eV": 5.6}, "plasmonic_quality_−ε1/ε2_at_633_nm": 1.4, "colour_CIELAB": {"L*": 89, "a*": -1, "b*": 12, "C*": 12}, "sunlight_absorbed_by_an_opaque_piece_percent": 24, "daylight_through_a_10_nm_film_percent": 32, "width_of_hyperbolic_range_eV": 0.0, "absorption_of_a_small_sphere_in_water_um2_per_um3": {"400 to 700 nm": 22, "700 to 1350 nm": 2.4}, "mean_interband_ε2_from_800_to_2500_nm": 43}, "ground_state": {"method": "r²SCAN", "program": "dft", "energy_above_hull_meV_per_atom": 57, "magnetic_order": "none"}, "notes_on_the_results": {"notes": ["The free electrons' plasma energy is 7.18 eV (7.6 nearly perpendicular to the ab plane, 7.5 at 4° from a and 6.5 at 22° from b). The plasmon is given for light polarised in the direction in which the crystal conducts best. That polarisation's ε₁ first rises through zero at 9.73 eV, but with an ε₂ of 2.4 that is too damped to count as a plasmon. With such a loss a zero counts only if its width is under a fifth of its energy, and this one's width is 7.50 eV. That polarisation has no plasmon up to 23 eV.", "For light polarised in the direction in which the crystal conducts best, the ε₂ of the transitions between bands is already over 1 at 0.3 eV, the lowest energy that is looked at, so no onset is given.", "At 633 nm, depending on the polarisation, the reflectance runs from 76 to 80%, a contrast of 4 points.", "The absorption of a small sphere of it in water has no strong, clear peak between 0.5 and 5 eV, but rises to 73 μm² per μm³ by 5 eV. The sphere's plasmon needs ε₁ near −3.5 and a small ε₂.", "The remaining notes are on the crystal's structure and ground state.", "Another structure of this formula, a measured one (COD 1510571) in space group R32, lies 19 meV per atom below the crystal."]}, "run_times": {"this_property": ["r²SCAN single point with independent-particle optics (6 atoms, 588 k-points, 147-point k-mesh for the optics, 89 bands, k·p interpolation between the k-points): 43 s on 16 vCPUs (AMD EPYC)."]}}